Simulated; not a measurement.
{"formula": "KLiF2", "space_group": "P4/nmm", "property": "spin–orbit splittings at the band edges", "method": {"name": "r²SCAN with spin–orbit coupling", "program": "dft", "known_error": "In our tests on 11 semiconductors with no atom heavier than tellurium, r²SCAN's split-off energies were typically 5% under the measured ones (in Carrier and Wei, arXiv:cond-mat/0403409), while its gaps are usually too narrow, and its spin splittings have had only one test against measurement (Sakano et al., arXiv:1205.3005)."}, "notes": ["The bands, and so the gap, were made self-consistent with spin–orbit coupling, with no atom moved.", "The crystal has an inversion, which with time reversal keeps every level twofold, so no band's spins are split.", "The remaining notes are on the crystal's structure and ground state.", "The gap of a halide in r²SCAN is typically 25 to 35% too narrow, by our tests."], "structure": {"origin_choice": 2, "cell": {"a": 3.763, "c": 7.409}, "sites": [["K", "2c", 0.25, 0.25, 0.3144], ["Li", "2c", 0.25, 0.25, 0.9214], ["F", "2a", 0.75, 0.25, 0], ["F", "2c", 0.25, 0.25, 0.6701]], "relaxed_in": "r²SCAN", "starting_structure": "a calculated one, made by putting other elements into a structure from the Materials Project or the Crystallography Open Database and relaxing it with the learned potential PET-OMat"}, "values": {"r²SCAN_gap_without_the_coupling_eV": 7.58, "r²SCAN_gap_with_the_coupling_eV": 7.58, "valence_top_at": "M", "conduction_bottom_at": "Γ", "valence_spin_splitting_meV": 0, "valence_spin_splitting_coefficient_α_eV_Å": 0, "conduction_spin_splitting_meV": 0, "conduction_spin_splitting_coefficient_α_eV_Å": 0}, "ground_state": {"method": "r²SCAN", "program": "dft", "energy_above_hull_meV_per_atom": 7, "magnetic_order": "none"}, "notes_on_the_results": {"notes": ["Without the coupling, neither edge is a threefold level that lies clear of the other bands, so no split-off energy is given."]}, "run_times": {"this_property": ["r²SCAN+SOC single point with band energies (8 atoms, 100 k-points, with a search for the band edges over many further k-points): 4 s on 16 vCPUs (AMD EPYC)."]}}